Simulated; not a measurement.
{"formula": "La2Ni4RhGe3", "space_group": "P-4m2", "property": "orbital make-up of the electronic states", "method": {"name": "r²SCAN, with Löwdin's projections of the states", "program": "our DFT code", "known_error": "In our tests on 61 crystals, our DFT code and VASP agreed within 0.05 eV on a centre and 1 point on a share nine times in ten, but another choice of orbitals often changes a share by 10 to 60% of itself, and typically moves a centre by 0.1 eV, or by 0.3 for an early metal's d and 0.7 for a metal's p."}, "notes": ["Our DFT code projects the states on free atoms' orbitals, made orthogonal by Löwdin's method, and our own script averages over energy, so counts and shares are approximate.", "A shell's centre is the mean energy of the middle 80% of its filled states, over all its element's atoms, and its marks are the means around their 10% and 90% points. Its count includes its share of the bonds, so a formally empty shell has one too.", "Energies are from the Fermi level, and states are counted down to −12 eV, or −17 for La 5d, Ge 4s and Ge 4p. A shell may have gaps between its marks, so its centre is a mean and needn't be a level. Weight in a distant band can pull a mark far out, and the centre too.", "Densities of states are of both spins, and are converged to about 5%, except beside narrow peaks and in dips. Those at the Fermi level are averaged over about 0.1 eV, so beside a steep edge they take in its tail.", "The rest of the states lies in shells that aren't named, such as most elements' outer s, or in no orbital, as between the atoms. Most metals' empty p shells aren't projected on, so their neighbours' counts and shares take in part of that weight.", "The d shell of La is wide enough to take in part of the neighbours' states, so its weight in the filled states and at the Fermi level can be too high.", "The f shell of La is empty in the free atom, so its count is mixed in from other states, and its weight in the filled states and at the Fermi level depends much on the projection."], "values": {"filled_shells": {"La 5d": {"electrons_per_atom": 2.3, "centre_eV": -2.77, "lower_mark_eV": -7.7, "upper_mark_eV": -0.4}, "La 4f": {"electrons_per_atom": 0.2, "centre_eV": -1.89, "lower_mark_eV": -4.6, "upper_mark_eV": -0.2}, "Ni 3d": {"electrons_per_atom": 8.8, "centre_eV": -1.96, "lower_mark_eV": -3.3, "upper_mark_eV": -0.7}, "Rh 4d": {"electrons_per_atom": 8.4, "centre_eV": -2.44, "lower_mark_eV": -4.1, "upper_mark_eV": -0.4}, "Ge 4s": {"electrons_per_atom": 1.4, "centre_eV": -9.04, "lower_mark_eV": -10.0, "upper_mark_eV": -5.1}, "Ge 4p": {"electrons_per_atom": 3.1, "centre_eV": -3.27, "lower_mark_eV": -5.6, "upper_mark_eV": -0.8}}, "states_at_the_fermi_level_per_eV_per_atom": 0.83, "mean_states_per_eV_per_atom_in_ranges_from_the_fermi_level": {"−1.5 to 0 eV": 1.12, "−0.3 to 0 eV": 1.08, "0 to 0.3 eV": 0.73, "0 to 1.5 eV": 0.54}, "shares_at_the_fermi_level_percent": {"Ni 3d": 42, "Ge 4p": 18, "Rh 4d": 17, "La 5d": 14, "La 4f": 2, "Ge 4s": 2, "the rest": 6}, "states_at_the_fermi_level_per_eV_per_atom_of_its_element": {"La 5d": 0.57, "La 4f": 0.09, "Ni 3d": 0.87, "Rh 4d": 1.39, "Ge 4s": 0.049, "Ge 4p": 0.49}}, "structure": {"cell": {"a": 4.123, "c": 9.972}, "sites": [["La", "2g", 0, 0.5, 0.2534], ["Ni", "1a", 0, 0, 0], ["Ni", "1b", 0.5, 0.5, 0], ["Ni", "2g", 0, 0.5, 0.6364], ["Rh", "1c", 0.5, 0.5, 0.5], ["Ge", "1d", 0, 0, 0.5], ["Ge", "2g", 0, 0.5, 0.8786]], "relaxed_in": "r²SCAN", "starting_structure": "a calculated one from the Alexandria database"}, "ground_state": {"method": "r²SCAN", "program": "our DFT code", "energy_above_hull_meV_per_atom": 77, "magnetic_order": "none"}, "notes_on_the_results": {"notes": ["Within 1.5 eV of the Fermi level the density of states, per eV and atom and averaged over about 0.1 eV, is highest (2.05) at the lower end of that range. Within 1.5 eV of the Fermi level it is lowest (0.33) at +1.00 eV."]}, "run_times": {"this_property": ["Our DFT code, r²SCAN single point with density of states (10 atoms, 324 k-points, 1,792-point k-mesh for the density of states): 40 s on 16 vCPUs (AMD EPYC)."]}}